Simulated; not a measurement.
{"formula": "Hg2PO3F", "space_group": "Ibam", "property": "dielectric response", "method": {"name": "r²SCAN perturbation theory, at 0 K", "program": "dft", "known_error": "In our tests against measurements, in r²SCAN, electronic permittivities of main-group and closed-shell compounds were typically 4% too high (65 crystals), and static ones under 20 were 4% off (85, mostly measured at room temperature)."}, "notes": ["The indices and the reflectance, at normal incidence, hold well below the gap and above the vibrations, and the polarisability is by Clausius and Mossotti's relation. A single permittivity is a mean over directions, and the single index and the reflectance follow from the mean electronic permittivity. The principal indices are listed lowest first, and the birefringence is their spread.", "Tensors have x along a and y in the plane of a and b, and a Born tensor is that of the atom at its site's listed position, with a row for each direction of the field. An element's sites are numbered in the structure's order.", "The listed frequencies are harmonic, at Γ and transverse, with each degenerate set given once. Stability away from Γ wasn't calculated.", "The values leave out spin–orbit coupling.", "The remaining notes are on the crystal's structure and ground state.", "The gap in r²SCAN is typically 20 to 30% too narrow, by our tests."], "caution": "Some of these results are doubtful; see the notes after them.", "structure": {"cell": {"a": 9.245, "b": 12.407, "c": 8.674}, "sites": [["Hg", "16k", 0.2119, 0.1008, 0.2216], ["P", "8j", 0.0464, 0.7461, 0], ["O", "8j", 0.0614, 0.1629, 0], ["O", "16k", 0.137, 0.2591, 0.3532], ["F", "8j", 0.041, 0.3629, 0]], "relaxed_in": "r²SCAN", "starting_structure": "a measured one from the Crystallography Open Database"}, "values": {"static_permittivity": 9.34, "electronic_permittivity": 3.62, "ionic_permittivity": 5.72, "refractive_index": 1.9, "principal_refractive_indices": [1.753, 1.802, 2.134], "birefringence": 0.381, "reflectance_below_the_gap": 0.097, "electronic_polarisability_Å3_per_formula_unit": 13.9, "static_permittivity_tensor": [[9.34, 0, 0], [0, 9.69, 0], [0, 0, 9.0]], "electronic_permittivity_tensor": [[3.07, 0, 0], [0, 4.55, 0], [0, 0, 3.25]], "born_charges_e": [{"site": "Hg", "mean": 1.77, "tensor": [[1.37, 0.22, 0.13], [0.23, 2.48, -0.22], [-0.01, -0.16, 1.47]]}, {"site": "P", "mean": 3.78, "tensor": [[4.24, -0.52, 0], [-0.6, 2.83, 0], [0, 0, 4.26]]}, {"site": "O1", "mean": -2.05, "tensor": [[-2.29, 1.09, 0], [1.3, -1.94, 0], [0, 0, -1.92]]}, {"site": "O2", "mean": -2.1, "tensor": [[-1.8, -0.52, 0.91], [-0.54, -2.22, 0.08], [0.98, 0.04, -2.27]]}, {"site": "F", "mean": -1.08, "tensor": [[-1.1, -0.51, 0], [-0.63, -1.4, 0], [0, 0, -0.75]]}], "infrared_active_frequencies_cm-1": [24, 30, 42, 62, 62, 80, 83, 99, 101, 106, 135, 161, 215, 234, 234, 353, 359, 418, 479, 496, 524, 557, 561, 806, 810, 981, 982, 1030, 1110, 1111], "permittivity_that_each_adds": [0.0, 0.01, 0.02, 0.06, 0.38, 0.37, 0.01, 1.52, 1.28, 0.03, 0.18, 0.11, 0.84, 0.12, 0.08, 0.01, 0.0, 0.0, 0.04, 0.02, 0.08, 0.11, 0.01, 0.03, 0.04, 0.0, 0.05, 0.16, 0.06, 0.09], "other_optical_frequencies_cm-1": [20, 21, 22, 25, 27, 31, 33, 34, 40, 47, 75, 76, 86, 86, 92, 113, 132, 136, 137, 145, 147, 152, 174, 186, 196, 206, 214, 214, 219, 227, 341, 368, 420, 427, 451, 484, 495, 530, 545, 549, 553, 554, 814, 819, 1000, 1002, 1040, 1080, 1093, 1106, 1129], "highest_polar_longitudinal_frequency_cm-1": 1171}, "ground_state": {"method": "r²SCAN", "program": "dft", "energy_above_hull_meV_per_atom": 0, "magnetic_order": "none"}, "notes_on_the_results": {"notes": ["The k-mesh may be coarse for the vibrations. It wasn't refined further, since a small error in their forces would change the static permittivity by under 4%.", "Of the 5.72 that the ions add to the mean permittivity, 1.52 comes from the vibration at 99 cm⁻¹ (kinetic energy 42% O, 20% P, 19% Hg and 19% F), 1.28 from that at 101 cm⁻¹ (33% O, 26% Hg, 24% F and 17% P) and 0.84 from that at 215 cm⁻¹ (65% O and 23% P). The lowest vibration that adds 0.1 or more is at 62 cm⁻¹ (77% Hg and 12% O), and adds 0.38. The polar vibrations' mean frequency, weighted by what each adds and taken over inverse squares, is 108 cm⁻¹. That leaves out those under 62 cm⁻¹, which together add only 0.09.", "The lowest optical vibration's kinetic energy is 100% Hg, and the highest one's 55% O and 45% P.", "The structure's symmetry forbids piezoelectricity."]}, "run_times": {"this_property": ["r²SCAN DFPT Γ-point phonons, permittivity and Born charges with their ground state (28 atoms, 3×3×3 k-mesh, further k-points of its own for the field's response): 9.1 min on 16 vCPUs (Intel Xeon)."]}}